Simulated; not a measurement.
{"formula": "CaTiS3", "space_group": "P1", "property": "effective masses", "method": {"name": "r²SCAN without spin–orbit coupling or phonons, as the bare bands' conductivity masses, averaged over each edge's carriers at 300 K", "program": "The DFT code and BoltzTraP2 26.3.1", "known_error": "In our tests against HSE06 with spin–orbit coupling, r²SCAN's mean masses were 8% off for the electrons of 12 semiconductors and 13% off for the holes of nine, which were mostly too light."}, "notes": ["A carrier's mass is the harmonic mean over directions.", "The distance to the next band is the least at one k-point, among the states within 0.1 eV of the edge.", "Coordinates of k are in the reciprocal axes of the conventional cell.", "The remaining notes are on the crystal's structure and ground state.", "The gap in r²SCAN is typically 20 to 30% too narrow, by our tests."], "values": {"electron_mass_mₑ": 1.2, "electron_masses_by_direction_mₑ": {"at 6° from a": 0.49, "at 8° from b": 2.8, "at 2° from the normal to the ab plane": 31}, "electron_density_of_states_mass_mₑ": 2.4, "effective_density_of_conduction_states_at_300_K_per_cm3": 9.5e+19, "conduction_bottom_at": "zone-boundary point k = (0, 0, 0.5)", "distance_to_the_next_conduction_band_eV": 0.68, "hole_mass_mₑ": 1.9, "hole_masses_by_direction_mₑ": {"at 10° from a": 1.4, "at 18° from [011]": 1.9, "at 12° from [01−1]": 3.0}, "hole_density_of_states_mass_mₑ": 2.9, "effective_density_of_valence_states_at_300_K_per_cm3": 1.2e+20, "valence_top_at": "near k = (0.05, 0.26, 0.29)", "distance_to_the_next_valence_band_eV": 0.11}, "structure": {"cell": {"a": 5.977, "b": 6.755, "c": 6.973, "alpha": 113.18, "beta": 102.94, "gamma": 103.67}, "sites": [["Ca", "1a", 0, 0, 0], ["Ca", "1a", 0.3971, 0.444, 0.6798], ["Ti", "1a", 0.1434, 0.8133, 0.5103], ["Ti", "1a", 0.6126, 0.7876, 0.4063], ["S", "1a", 0.218, 0.4807, 0.2909], ["S", "1a", 0.3698, 0.0132, 0.3547], ["S", "1a", 0.4632, 0.9309, 0.8197], ["S", "1a", 0.7425, 0.673, 0.1205], ["S", "1a", 0.8171, 0.5994, 0.583], ["S", "1a", 0.9767, 0.1229, 0.6493]], "relaxed_in": "r²SCAN", "starting_structure": "a calculated one from the Alexandria database"}, "ground_state": {"method": "r²SCAN", "program": "dft", "energy_above_hull_meV_per_atom": 109, "magnetic_order": "none"}, "run_times": {"this_property": ["r²SCAN single point with band energies, 5 runs (10 atoms, 48 k-points): from 12 s (bands at 287 k-points) to 25 s (bands at 272 k-points) on 16 vCPUs, summing to 92 s.", "r²SCAN single point with band energies (10 atoms, 48 k-points, bands at 1 k-point): 12 s on 4 vCPUs (Intel Xeon).", "BoltzTraP2, band interpolation and Boltzmann transport (10 atoms, 4 bands, 647 irreducible k-points): 8 s on 4 vCPUs (Intel Xeon).", "Together these used 26 vCPU-minutes."]}}